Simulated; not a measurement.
{"material": "amorphous SiO₂/largely crystalline HfO₂ with an oxide layer of Nd, at 3.6×10¹⁴ cations/cm²", "family": "thinner and thicker dipole layers between amorphous silica and largely crystalline hafnia", "design": {"dopant": "Nd", "codopant": null, "share": 50, "cations": 4}, "added_cations_1e14_per_cm2": {"Nd": 3.63}, "method": "Learned potentials made this structure. NEP89 quenched the two films, and PET-MAD relaxed them, and then, with every mass set to 25 u, melted the middle of the stack at 5000 K, held it at 3200 K for 4.5 ps, cooled it to 1400 K in 9 ps and then to 100 K, and relaxed it. r²SCAN in our DFT code at 500 eV (PAW, Γ point, dipole correction) then relaxed it for up to 12 steps, towards 0.12 eV/Å. Atoms tagged 0 stayed where the potentials put them, and those tagged 2 moved as one body. The undoped stacks' and crystalline oxides' values were calculated beforehand in our DFT code, with the same PAW files. A threshold shift is the vacuum step of a blank, which is the same stack with a layer of HfO₂, less this stack's. The learned potential is poor for open 4f shells, so it melted La in place of Nd, and only the DFT relaxation tells the two apart. There Nd is trivalent, with its 4f electrons held in the core, so their levels are left out of the gap. The blank's layer has as many cations as this one. What HSE06 adds to the blank is taken from a blank with eight. No cell was tested for whether bonds still join the silica to the hafnia.", "check_against_measurements": "At this dose the method failed its check. With La, Al and Y, mean shifts from the blank were 0.165 V off, where predicting no shift gives 0.166, though the three came out in the measured order. From the stack with no layer, which wasn't the check's zero, they were 0.05 V off. The measured values were interpolated or scaled from other doses, and the other elements and quantities are unchecked at this one. No measured shift was compared for Nd.", "limits": "There is no silicon channel, gate metal or fixed charge, and the layer was put at the interface by hand. The potentials have no explicit long-range electrostatics. PET-MAD's energies favour large dipoles more than r²SCAN's do, so it probably exaggerates differences between layers. The slab's free faces can set its gap. The melt's height is fixed by an assumed volume for each oxide, which the added thickness mostly repeats.", "note": "This is one small glass. Its step scatters from glass to glass by 0.6 to 1.2 V, depending on the layer, so only the mean of many is a prediction. A state's shares are as our DFT code divides it among the atoms, and another division would give other shares.", "caution": "Some of these results are doubtful; see the notes after them.", "zero_of_the_shifts": "The blank only adds HfO₂ to HfO₂, which should shift nothing, yet its vacuum step lies 0.21 ± 0.05 V from that of the stack with no layer, for an unknown cause. So the zero of these shifts is unsure by about that much, and those from the blank were mostly more negative than the measured ones.", "threshold_shift_of_all_cells_V": {"mean": -0.3, "standard_error": 0.073, "cells": 127, "mean_from_the_stack_with_no_layer": -0.086}, "r2SCAN": {"vacuum_step_hafnia_less_silica_eV": -0.436, "slab_gap_eV": 4.183, "highest_filled_state_shares": {"O": 0.94, "Si": 0.0, "Hf": 0.03, "Nd": 0.02}, "lowest_empty_state_shares": {"O": 0.62, "Si": 0.35, "Hf": 0.0, "Nd": 0.03}, "threshold_shift_V": -0.986, "largest_force_left_eV_per_angstrom": 0.046, "dopants": {"Nd": {"effective_coordination_number": 4.16, "oxygen_bond_angstrom": 2.311, "share_of_its_oxygens_on_Si": 0.71, "share_of_its_oxygens_on_Hf": 0.41}}, "Si_O_Si_bridges": 41, "oxygens_on_one_Si": 13, "O_O_bonds": 0}, "HSE06_on_that_structure": {"vacuum_step_hafnia_less_silica_eV": -0.493, "slab_gap_eV": 5.123}, "structure_from_the_learned_potentials": {"cell_angstrom": [10.5, 10.5, 28.0], "elements": "O Si Si Si O O O Si O O O O O O O Si O O Si Si O O Si O O Si O O Si O Si O Si O Si O O O Si O O O O O Si Si O O O Si O O O O Si O O Si O O O O O Si O Si O Si Si Si O O O O Hf O O O Hf Hf O Hf O Hf Hf O O Hf O O O O Hf O O O O Hf Hf O O O Hf O O Hf O O O O Hf O Hf Hf O O Hf Hf Hf O O O O O O O O O Hf O O Hf Hf Hf Hf O O O O Hf O O O O O O O O Nd O O Nd Nd Nd", "tags": "0001010110010101001110110111000101111000000100001001010101111010110001011212121111122222121211121222222211212221121212112122121111212212112221111111111111", "positions_angstrom": [[7.743, 0.365, 5.616], [9.655, 6.299, 8.234], [7.18, 1.645, 6.491], [8.15, 8.334, 13.428], [1.966, 5.513, 5.818], [2.777, 4.069, 9.746], [10.245, 7.582, 7.45], [2.943, 9.294, 10.223], [2.539, 0.207, 10.818], [6.762, 8.245, 5.421], [7.498, 1.3, 8.069], [10.448, 0.359, 11.161], [8.402, 5.485, 7.584], [6.999, 7.619, 10.485], [0.429, 5.288, 8.156], [7.256, 2.249, 14.456], [3.124, 0.401, 6.842], [3.268, 7.054, 7.58], [4.266, 6.208, 15.727], [2.718, 3.422, 11.214], [7.666, 7.203, 14.512], [9.973, 4.476, 5.864], [4.668, 1.987, 12.865], [4.428, 7.607, 15.039], [5.882, 6.712, 7.409], [4.176, 7.219, 11.045], [7.704, 5.287, 11.535], [7.05, 10.194, 10.214], [1.796, 0.036, 7.712], [5.55, 1.588, 6.291], [4.544, 6.226, 8.167], [2.648, 7.84, 10.891], [3.195, 3.532, 8.259], [9.311, 6.642, 9.758], [2.89, 4.036, 14.075], [3.084, 5.942, 16.834], [2.478, 4.415, 12.51], [1.057, 1.199, 8.607], [6.973, 10.341, 8.618], [4.412, 6.795, 5.282], [4.245, 4.676, 7.784], [9.366, 8.758, 5.43], [4.045, 2.17, 8.367], [4.152, 2.696, 11.483], [7.913, 9.271, 6.01], [8.308, 4.665, 6.187], [7.144, 5.593, 5.383], [2.264, 9.379, 8.758], [3.598, 2.578, 13.99], [2.872, 6.86, 6.002], [5.365, 10.351, 8.26], [4.598, 6.385, 9.752], [7.734, 9.245, 7.659], [4.738, 8.876, 10.728], [6.051, 6.814, 5.797], [1.427, 2.443, 11.131], [7.751, 3.126, 6.161], [8.259, 6.671, 10.976], [8.745, 2.022, 13.914], [1.921, 0.416, 15.142], [4.14, 5.002, 14.612], [1.903, 3.441, 7.247], [6.83, 9.041, 12.66], [0.908, 4.65, 6.724], [4.755, 6.633, 12.356], [6.431, 8.997, 11.098], [0.64, 10.018, 6.741], [0.274, 8.526, 6.25], [4.538, 0.976, 7.409], [1.111, 1.036, 10.342], [1.712, 7.989, 5.612], [6.156, 2.623, 13.196], [5.718, 9.373, 16.987], [2.066, 5.851, 20.897], [9.74, 2.3, 18.59], [10.039, 2.356, 20.69], [0.513, 9.421, 17.124], [2.066, 9.352, 20.9], [4.39, 2.347, 18.602], [4.471, 5.872, 18.654], [9.196, 9.358, 14.02], [9.676, 5.83, 18.624], [3.059, 9.329, 16.985], [3.532, 9.35, 22.297], [6.196, 0.608, 21.195], [7.312, 2.359, 20.898], [4.784, 5.857, 20.713], [6.196, 7.606, 21.196], [0.476, 5.722, 17.087], [4.827, 0.604, 22.67], [3.354, 7.582, 18.771], [7.642, 4.108, 22.714], [9.685, 9.395, 18.599], [3.334, 4.183, 18.727], [0.666, 4.06, 19.027], [7.309, 9.357, 20.9], [5.576, 5.929, 16.749], [3.532, 2.35, 22.297], [8.789, 2.356, 22.278], [10.081, 7.606, 22.645], [7.641, 0.609, 22.713], [10.037, 5.855, 20.69], [3.531, 5.851, 22.295], [4.784, 9.356, 20.714], [0.619, 7.574, 18.99], [1.823, 0.638, 17.148], [2.384, 7.6, 22.714], [8.571, 0.593, 18.836], [2.384, 4.101, 22.713], [4.827, 7.602, 22.67], [0.952, 0.601, 21.178], [5.93, 4.308, 18.99], [1.745, 7.748, 17.246], [0.952, 4.101, 21.175], [0.533, 2.362, 17.028], [2.384, 0.6, 22.718], [7.18, 3.983, 17.289], [8.789, 5.855, 22.278], [1.81, 3.99, 17.278], [7.169, 3.777, 15.168], [10.082, 4.102, 22.646], [8.582, 7.591, 18.779], [10.079, 0.606, 22.646], [4.827, 4.104, 22.671], [5.939, 7.548, 18.944], [4.785, 2.358, 20.714], [5.87, 0.541, 19.036], [1.182, 7.463, 15.307], [4.44, 9.358, 18.591], [3.337, 0.586, 18.72], [2.067, 2.35, 20.899], [7.18, 7.658, 17.287], [0.951, 7.602, 21.175], [8.788, 9.355, 22.278], [7.08, 0.624, 17.324], [7.311, 5.856, 20.898], [3.051, 2.384, 17.006], [8.621, 4.09, 18.781], [7.642, 7.605, 22.712], [6.196, 4.106, 21.196], [10.037, 9.356, 20.69], [8.231, 9.352, 17.029], [0.62, 0.64, 19.023], [8.315, 2.303, 17.063], [1.639, 4.239, 15.063], [4.643, 0.413, 12.915], [8.945, 7.458, 12.252], [8.253, 5.874, 16.951], [10.492, 0.617, 13.617], [6.643, 0.957, 15.254], [5.806, 2.406, 17.257], [6.394, 5.294, 13.357], [10.223, 6.072, 14.932], [4.28, 9.913, 14.938]]}, "structure_after_r2SCAN": {"cell_angstrom": [10.5, 10.5, 28.0], "elements": "O Si Si Si O O O Si O O O O O O O Si O O Si Si O O Si O O Si O O Si O Si O Si O Si O O O Si O O O O O Si Si O O O Si O O O O Si O O Si O O O O O Si O Si O Si Si Si O O O O Hf O O O Hf Hf O Hf O Hf Hf O O Hf O O O O Hf O O O O Hf Hf O O O Hf O O Hf O O O O Hf O Hf Hf O O Hf Hf Hf O O O O O O O O O Hf O O Hf Hf Hf Hf O O O O Hf O O O O O O O O Nd O O Nd Nd Nd", "tags": "0001010110010101001110110111000101111000000100001001010101111010110001011212121111122222121211121222222211212221121212112122121111212212112221111111111111", "positions_angstrom": [[7.743, 0.365, 5.616], [9.655, 6.299, 8.234], [7.18, 1.645, 6.491], [7.975, 8.424, 13.315], [1.966, 5.513, 5.818], [2.662, 4.121, 9.669], [10.245, 7.582, 7.45], [2.855, 9.309, 10.253], [2.35, 0.181, 10.862], [6.762, 8.245, 5.421], [7.498, 1.3, 8.069], [10.243, 0.414, 11.073], [8.402, 5.485, 7.584], [6.903, 7.615, 10.419], [0.429, 5.288, 8.156], [6.93, 2.388, 14.358], [3.124, 0.401, 6.842], [3.268, 7.054, 7.58], [3.742, 6.415, 15.516], [2.516, 3.47, 11.123], [7.58, 7.112, 14.212], [9.973, 4.476, 5.864], [4.413, 2.066, 12.787], [3.834, 7.812, 14.81], [5.882, 6.712, 7.409], [4.046, 7.218, 11.014], [7.794, 5.426, 11.671], [7.011, 10.189, 10.21], [1.796, 0.036, 7.712], [5.55, 1.588, 6.291], [4.544, 6.226, 8.167], [2.532, 7.843, 10.886], [3.195, 3.532, 8.259], [9.279, 6.668, 9.74], [2.59, 4.145, 13.93], [2.527, 6.114, 16.587], [2.247, 4.514, 12.35], [1.057, 1.199, 8.607], [6.973, 10.341, 8.618], [4.412, 6.795, 5.282], [4.245, 4.676, 7.784], [9.366, 8.758, 5.43], [4.045, 2.17, 8.367], [3.93, 2.726, 11.376], [7.913, 9.271, 6.01], [8.308, 4.665, 6.187], [7.144, 5.593, 5.383], [2.264, 9.379, 8.758], [3.323, 2.696, 13.879], [2.872, 6.86, 6.002], [5.365, 10.351, 8.26], [4.54, 6.382, 9.748], [7.734, 9.245, 7.659], [4.616, 8.888, 10.648], [6.051, 6.814, 5.797], [1.243, 2.481, 11.042], [7.751, 3.126, 6.161], [8.233, 6.781, 10.961], [8.429, 2.201, 13.841], [1.434, 0.597, 14.925], [3.787, 5.152, 14.469], [1.903, 3.441, 7.247], [6.601, 9.038, 12.593], [0.908, 4.65, 6.724], [4.634, 6.666, 12.325], [6.304, 8.989, 11.024], [0.64, 10.018, 6.741], [0.274, 8.526, 6.25], [4.538, 0.976, 7.409], [0.976, 1.039, 10.319], [1.712, 7.989, 5.612], [5.887, 2.757, 13.051], [5.105, 9.583, 16.792], [1.409, 6.039, 20.688], [9.158, 2.478, 18.387], [9.382, 2.544, 20.482], [-0.07, 9.605, 16.906], [1.41, 9.54, 20.691], [3.801, 2.544, 18.385], [3.838, 6.061, 18.449], [8.834, 9.537, 14.008], [9.084, 6.003, 18.393], [2.463, 9.524, 16.792], [2.875, 9.538, 22.089], [5.54, 0.796, 20.987], [6.655, 2.547, 20.689], [4.127, 6.045, 20.505], [5.54, 7.793, 20.987], [-0.138, 5.861, 16.785], [4.17, 0.792, 22.461], [2.724, 7.759, 18.542], [6.986, 4.296, 22.506], [9.092, 9.564, 18.385], [2.708, 4.378, 18.52], [0.051, 4.27, 18.802], [6.652, 9.545, 20.692], [5.01, 6.213, 16.586], [2.875, 2.538, 22.089], [8.132, 2.544, 22.07], [9.424, 7.794, 22.436], [6.984, 0.796, 22.504], [9.381, 6.043, 20.482], [2.874, 6.039, 22.087], [4.127, 9.544, 20.506], [-0.005, 7.724, 18.737], [1.241, 0.827, 16.954], [1.727, 7.788, 22.505], [7.976, 0.759, 18.652], [1.727, 4.289, 22.505], [4.171, 7.79, 22.462], [0.296, 0.789, 20.97], [5.284, 4.476, 18.786], [1.158, 7.939, 16.994], [0.295, 4.289, 20.967], [-0.039, 2.549, 16.816], [1.727, 0.788, 22.51], [6.609, 4.152, 17.155], [8.132, 6.043, 22.069], [1.231, 4.172, 17.067], [6.766, 3.924, 15.048], [9.426, 4.29, 22.438], [7.974, 7.774, 18.665], [9.423, 0.793, 22.437], [4.171, 4.292, 22.463], [5.288, 7.763, 18.794], [4.128, 2.546, 20.506], [5.24, 0.733, 18.841], [0.765, 7.663, 15.043], [3.817, 9.553, 18.395], [2.719, 0.784, 18.51], [1.41, 2.537, 20.691], [6.58, 7.822, 17.219], [0.295, 7.79, 20.967], [8.131, 9.543, 22.069], [6.508, 0.788, 17.16], [6.654, 6.044, 20.69], [2.479, 2.573, 16.795], [8.02, 4.254, 18.631], [6.985, 7.793, 22.504], [5.54, 4.294, 20.988], [9.38, 9.543, 20.482], [7.629, 9.496, 16.866], [0.014, 0.817, 18.809], [7.741, 2.473, 16.909], [1.256, 4.365, 14.812], [4.366, 0.496, 12.853], [8.91, 7.753, 12.1], [7.589, 6.048, 16.873], [10.104, 0.744, 13.44], [6.241, 1.12, 15.104], [5.224, 2.576, 17.044], [6.21, 5.328, 13.256], [9.939, 6.137, 14.555], [3.716, 10.066, 14.822]]}, "notes_on_the_results": {"known_limit": "Where our DFT code holds a lanthanide's 4f shell in the core, it uses pslibrary's PAW files with an added f projector. That projector was set by agreement with VASP, so a repeat in VASP isn't wholly independent. "}, "run_times": ["melt and quench of 2 cells with the learned potential PET-MAD, 64 runs (154 atoms): 2,499 to 5,071 s each on 4 vCPUs (AMD EPYC, Intel Xeon).", "r²SCAN relaxation in our DFT code, 127 runs (154 atoms): 107 to 627 s each on 16 vCPUs (AMD EPYC, Intel Xeon).", "HSE06 single point in our DFT code, 4 runs (154 atoms): 523 to 857 s each on 16 vCPUs (AMD EPYC, Intel Xeon)."]}